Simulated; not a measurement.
{"material": "amorphous HfTiO₄ on Si", "family": "amorphous insulators on silicon, germanium and other cubic channels", "design": {"channel": "Si", "host": "Ti", "guest": "Hf", "share": 0.5, "nitrogen": 0}, "what": "one cell of amorphous HfTiO₄", "formula": "Hf17Ti17O68", "method": "Quenched from the melt with the learned potential PET-MAD, which also gave the vibrations, and relaxed with its cell in r²SCAN (our DFT code). The gap with vibrations is from one snapshot, so its difference from the gap at rest is noisy. A gap is at Γ. It passes over one filled level for every 20 anions, and up to as many empty ones that are spread over fewer than ten atoms. The optical permittivity is from r²SCAN in VASP.", "check_against_measurements": {"summary": "This method failed its check, against internal photoemission from one group on 12 channels and photoemission from seven groups on silicon. Between channels, a change in the insulator's conduction edge over the channel's valence edge was 0.68 eV off (root mean square), where 0.5 was allowed and predicting no change gives 0.70. A change of insulator was 0.69 eV off for electrons, against 0.64, and 0.87 for holes, against 0.92. Without silica, both were about twice as far off as predicting no change. Against internal photoemission, the conduction edges of insulators other than silica lay 0.5 eV too low on silicon, on average, and 0.5 eV too high on germanium. Barriers for holes were 0.7 eV too high on average, and Al₂O₃'s and HfO₂'s on silicon 0.9 to 2.3 eV too high. Nine of the alloy channels weren't compared, SiGe among them. The channel's gap, which the barrier for electrons subtracts, is unchecked, as are the density, the permittivity and the bonds.", "properties": {}}, "caveats": ["By our own rule, a cell is partly crystallised if its cations' strongest Bragg peak is over half a perfect crystal's. Glassy ones have 0.15 to 0.4 of it, and some lie between.", "The hybrid's gaps of these glasses can miss those of real films by about 2 eV either way. Silica's is 9.9 eV against a measured 8.9 (Afanas'ev and Stesmans, 2000)."], "quench_ps": 13.8, "partly_crystallised": false, "density_g_cm3": 6.191, "optical_permittivity_zz": 4.449, "gap_ev": {"r2scan": 3.359, "hse06": 4.58, "dielectric_dependent_pbe0": 5.103, "dielectric_dependent_pbe0_with_vibrations": 5.148}, "cations": {"Hf": {"anions_around": 6.176, "median_bond_angstrom": 2.107}, "Ti": {"anions_around": 5.412, "median_bond_angstrom": 1.926}}, "largest_force_left_ev_angstrom": 0.03, "structure_from_learned_potential": {"lattice_angstrom": [[11.009, 0.0, 0.0], [0.0, 11.009, 0.0], [0.0, 0.0, 11.009]], "sites_fractional": [["Hf", 0.5815, 0.2883, 0.0076], ["O", 0.2344, 0.3709, 0.4934], ["Ti", 0.8413, 0.3902, 0.5149], ["O", 0.7263, 0.3976, 0.7716], ["Ti", 0.5938, 0.0784, 0.7677], ["O", 0.6673, 0.4134, 0.5232], ["O", 0.5887, 0.539, 0.2535], ["Ti", 0.9757, 0.1788, 0.3929], ["O", 0.9929, 0.793, 0.4991], ["O", 0.6631, 0.7379, 0.5553], ["O", 0.0051, 0.3404, 0.4452], ["Hf", 0.5829, 0.3363, 0.6754], ["O", 0.2599, 0.381, 0.257], ["O", 0.4188, 0.3954, 0.7012], ["O", 0.7873, 0.7911, 0.3686], ["Ti", 0.6284, 0.8507, 0.4365], ["Ti", 0.8457, 0.0801, 0.9003], ["Ti", 0.9522, 0.5156, 0.304], ["Hf", 0.9364, 0.7847, 0.8439], ["Hf", 0.4654, 0.6252, 0.9031], ["O", 0.0852, 0.7345, 0.7608], ["O", 0.1541, 0.8029, 0.3022], ["O", 0.2233, 0.9245, 0.4811], ["O", 0.6106, 0.1665, 0.6171], ["O", 0.8137, 0.2238, 0.4816], ["O", 0.6201, 0.617, 0.7921], ["O", 0.1513, 0.5146, 0.6734], ["O", 0.8864, 0.5996, 0.8739], ["O", 0.9991, 0.7541, 0.0282], ["Hf", 0.8683, 0.828, 0.1818], ["O", 0.1004, 0.5553, 0.3628], ["Ti", 0.1486, 0.1977, 0.8858], ["Ti", 0.6731, 0.7792, 0.7371], ["Hf", 0.1907, 0.7675, 0.1092], ["O", 0.0942, 0.4306, 0.9421], ["O", 0.129, 0.1407, 0.3579], ["O", 0.9235, 0.1794, 0.2311], ["Hf", 0.2226, 0.4015, 0.072], ["Hf", 0.8308, 0.3146, 0.1424], ["O", 0.9792, 0.9459, 0.2688], ["Hf", 0.6144, 0.3897, 0.3403], ["O", 0.3486, 0.7676, 0.1936], ["O", 0.9294, 0.9625, 0.8191], ["Hf", 0.9829, 0.5537, 0.0289], ["O", 0.2164, 0.0543, 0.8673], ["O", 0.8367, 0.7483, 0.6855], ["O", 0.9918, 0.1644, 0.9589], ["O", 0.1846, 0.9597, 0.0966], ["Ti", 0.7351, 0.5133, 0.8788], ["Ti", 0.8438, 0.7173, 0.5118], ["O", 0.3382, 0.6156, 0.7649], ["O", 0.9077, 0.639, 0.2042], ["O", 0.8109, 0.4039, 0.3168], ["O", 0.2839, 0.8549, 0.6989], ["O", 0.6735, 0.9427, 0.6829], ["Ti", 0.249, 0.496, 0.3798], ["O", 0.3505, 0.086, 0.2646], ["O", 0.4651, 0.3103, 0.3891], ["O", 0.4386, 0.0221, 0.742], ["Ti", 0.0917, 0.3783, 0.605], ["Hf", 0.3372, 0.9127, 0.8683], ["O", 0.3353, 0.1317, 0.5389], ["O", 0.5077, 0.8116, 0.8434], ["O", 0.5806, 0.4658, 0.9606], ["O", 0.5289, 0.7866, 0.3176], ["O", 0.6999, 0.8618, 0.1493], ["O", 0.454, 0.8882, 0.4983], ["O", 0.3738, 0.5993, 0.3346], ["Ti", 0.3319, 0.0937, 0.1075], ["O", 0.9969, 0.4156, 0.1706], ["Hf", 0.3234, 0.7865, 0.3839], ["Hf", 0.3077, 0.2211, 0.3869], ["O", 0.1587, 0.5838, 0.1089], ["Hf", 0.6024, 0.8775, 0.0023], ["O", 0.7419, 0.8008, 0.893], ["Hf", 0.0371, 0.0674, 0.1247], ["O", 0.6876, 0.9989, 0.4421], ["O", 0.2574, 0.6739, 0.5138], ["O", 0.2921, 0.7612, 0.9554], ["Ti", 0.0686, 0.9084, 0.4148], ["O", 0.8144, 0.4609, 0.031], ["O", 0.6662, 0.0269, 0.9171], ["Ti", 0.4923, 0.6653, 0.2172], ["O", 0.6505, 0.2977, 0.1871], ["O", 0.7579, 0.2206, 0.0024], ["O", 0.2814, 0.2939, 0.9142], ["O", 0.4359, 0.9775, 0.0191], ["O", 0.1807, 0.1978, 0.0852], ["O", 0.4306, 0.2254, 0.0805], ["O", 0.9286, 0.3949, 0.6488], ["Hf", 0.7836, 0.0726, 0.578], ["O", 0.5546, 0.2312, 0.8349], ["O", 0.3434, 0.499, 0.9692], ["Hf", 0.2742, 0.4349, 0.7949], ["O", 0.5342, 0.7012, 0.0553], ["O", 0.8761, 0.5615, 0.4677], ["O", 0.9551, 0.0399, 0.4973], ["Ti", 0.3529, 0.9792, 0.59], ["O", 0.1472, 0.2812, 0.7275], ["O", 0.8955, 0.9745, 0.0567], ["Ti", 0.2191, 0.6937, 0.6754], ["O", 0.7936, 0.14, 0.7538]]}, "structure_after_r2scan": {"lattice_angstrom": [[10.885, 0.058, 0.426], [0.058, 11.146, -0.044], [0.426, -0.044, 10.929]], "sites_fractional": [["Hf", 0.5874, 0.288, 0.0145], ["O", 0.2399, 0.3882, 0.4802], ["Ti", 0.841, 0.4025, 0.5177], ["O", 0.7317, 0.3887, 0.7745], ["Ti", 0.5896, 0.0718, 0.7735], ["O", 0.6639, 0.4118, 0.527], ["O", 0.6099, 0.5637, 0.2672], ["Ti", 0.982, 0.1935, 0.3885], ["O", 0.9895, 0.7898, 0.497], ["O", 0.6523, 0.7289, 0.5658], ["O", 0.0054, 0.3637, 0.4333], ["Hf", 0.584, 0.3306, 0.6857], ["O", 0.2646, 0.3903, 0.2391], ["O", 0.4134, 0.3753, 0.7074], ["O", 0.7854, 0.8027, 0.3765], ["Ti", 0.6107, 0.8744, 0.4784], ["Ti", 0.8346, 0.0688, 0.9035], ["Ti", 0.9655, 0.5125, 0.3017], ["Hf", 0.9266, 0.7778, 0.8354], ["Hf", 0.4539, 0.6045, 0.9145], ["O", 0.0929, 0.7334, 0.7667], ["O", 0.1768, 0.8148, 0.3133], ["O", 0.2072, 0.934, 0.5049], ["O", 0.6107, 0.1653, 0.6216], ["O", 0.8323, 0.2329, 0.5014], ["O", 0.6196, 0.6061, 0.798], ["O", 0.1588, 0.5181, 0.6722], ["O", 0.8878, 0.5922, 0.8668], ["O", 0.9508, 0.7538, 0.023], ["Hf", 0.8531, 0.8202, 0.1842], ["O", 0.1073, 0.5659, 0.3598], ["Ti", 0.1337, 0.1738, 0.8297], ["Ti", 0.6574, 0.7666, 0.7382], ["Hf", 0.2209, 0.7731, 0.1294], ["O", 0.105, 0.4461, 0.9357], ["O", 0.1401, 0.1704, 0.3845], ["O", 0.9415, 0.1762, 0.2257], ["Hf", 0.2059, 0.3642, 0.0707], ["Hf", 0.841, 0.3113, 0.138], ["O", 0.9945, 0.9243, 0.2494], ["Hf", 0.6227, 0.4091, 0.3416], ["O", 0.3853, 0.8141, 0.2014], ["O", 0.9363, 0.9543, 0.8321], ["Hf", 0.9843, 0.5652, 0.0271], ["O", 0.2061, 0.0333, 0.7843], ["O", 0.8316, 0.7474, 0.6813], ["O", 0.0034, 0.1497, 0.9483], ["O", 0.1835, 0.9365, 0.0437], ["Ti", 0.7407, 0.5066, 0.88], ["Ti", 0.8317, 0.7185, 0.5074], ["O", 0.3398, 0.5987, 0.7729], ["O", 0.9039, 0.6318, 0.2116], ["O", 0.8186, 0.3949, 0.3126], ["O", 0.3078, 0.8335, 0.7101], ["O", 0.6619, 0.9363, 0.6592], ["Ti", 0.2615, 0.5069, 0.3565], ["O", 0.3635, 0.0915, 0.276], ["O", 0.465, 0.3343, 0.3806], ["O", 0.4348, 0.022, 0.7578], ["Ti", 0.0921, 0.3986, 0.5902], ["Hf", 0.3264, 0.9059, 0.8784], ["O", 0.3323, 0.1448, 0.5558], ["O", 0.509, 0.8116, 0.8434], ["O", 0.5829, 0.4582, 0.9711], ["O", 0.531, 0.7845, 0.3652], ["O", 0.6729, 0.8224, 0.1571], ["O", 0.4417, 0.9194, 0.5188], ["O", 0.3727, 0.6188, 0.296], ["Ti", 0.3407, 0.1004, 0.1186], ["O", 0.016, 0.4109, 0.1583], ["Hf", 0.3378, 0.808, 0.3992], ["Hf", 0.3194, 0.2288, 0.4004], ["O", 0.1436, 0.6178, 0.1066], ["Hf", 0.5911, 0.8655, 0.0034], ["O", 0.7322, 0.7981, 0.8899], ["Hf", 0.0315, 0.0458, 0.1089], ["O", 0.6847, 0.0098, 0.431], ["O", 0.2797, 0.6787, 0.5134], ["O", 0.3188, 0.745, 0.9659], ["Ti", 0.0638, 0.9061, 0.4183], ["O", 0.823, 0.4556, 0.0321], ["O", 0.6603, 0.0193, 0.9209], ["Ti", 0.5248, 0.6936, 0.2221], ["O", 0.6541, 0.3079, 0.1874], ["O", 0.7669, 0.2153, 0.0019], ["O", 0.2457, 0.2605, 0.9009], ["O", 0.4296, 0.9833, 0.0145], ["O", 0.1825, 0.173, 0.1151], ["O", 0.4204, 0.2372, 0.0796], ["O", 0.9292, 0.4322, 0.6426], ["Hf", 0.7788, 0.0732, 0.567], ["O", 0.559, 0.2254, 0.8444], ["O", 0.3382, 0.4654, 0.9686], ["Hf", 0.2587, 0.4288, 0.7989], ["O", 0.5352, 0.6866, 0.0499], ["O", 0.8644, 0.5655, 0.4535], ["O", 0.9513, 0.0402, 0.4732], ["Ti", 0.3185, 0.9976, 0.6184], ["O", 0.1289, 0.2846, 0.7027], ["O", 0.8665, 0.9797, 0.0704], ["Ti", 0.2344, 0.6877, 0.6803], ["O", 0.7938, 0.1157, 0.7499]]}, "run_times": ["r²SCAN and HSE06 on the channel's crystal in our DFT code (8 atoms): 26 s on 16 vCPUs (Intel Xeon).", "melt, quench and vibrations of the glass with PET-MAD, 6 runs (102 atoms): 2,140 to 2,190 s each on 4 vCPUs (AMD EPYC).", "r²SCAN relaxation of the glass in our DFT code, 6 runs (102 atoms): 198 to 529 s each on 16 vCPUs (AMD EPYC, Intel Xeon).", "levels of the glass in our DFT code, once with HSE06 and twice with dielectric-dependent PBE0, 6 runs (102 atoms): 435 to 1,007 s each on 16 vCPUs (AMD EPYC, Intel Xeon).", "melt and quench of the insulator on the channel with PET-MAD, 10 runs (218 atoms): 1,124 to 1,608 s each on 16 vCPUs (AMD EPYC).", "r²SCAN relaxation of the stack in our DFT code, 10 runs (218 atoms): 143 to 452 s each on 16 vCPUs (AMD EPYC)."]}